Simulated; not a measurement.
{"formula": "Ti4CoIn3", "space_group": "P4/mmm", "property": "magnetocrystalline anisotropy and orbital moments", "method": {"name": "r²SCAN with spin–orbit coupling, by second variation with a local stand-in for r²SCAN's exchange–correlation kernel in the spins' response", "program": "dft", "known_error": "On 20 ferromagnetic metals in our tests, given their measured structures and orders, it had the measured easy direction for 15 and the anisotropy constant within a factor of two for 10, but another order can reverse its sign."}, "notes": ["In the calculated order, spins are opposed in half of the Co–Co pairs at 2.98 Å and in all at 4.21 Å. The real crystal's pattern can be another.", "Orbital moments are means over a site's atoms, within atomic spheres, in second variation, and positive where parallel to the atom's spin.", "The finest k-mesh has 1,120 points, with 157 empty bands and a smearing of 0.1 eV.", "The anisotropy is for 0 K, and includes the dipolar energy. We haven't tested the orbital moments against measurements.", "An element's sites are numbered as they come in the structure.", "The remaining notes are on the crystal's structure and ground state.", "r²SCAN puts the magnetic metals Cr, Fe and Co too low in energy beside many of their compounds, so one that has been made can seem unstable, most of all where that element is among its competing phases.", "r²SCAN can give a metal moments that are too large, or that the real one lacks, and can choose the wrong order."], "caution": "Some of these results are doubtful; see the notes after them.", "values": {"anisotropy_constant_MJ_per_m3": 0.0039, "anisotropy_energy_meV_per_magnetic_atom": 0.0034, "easy_axis": "b", "hard_axis": "a", "direction_is_clear_of_the_k_point_error": false, "spin_magnetisation_T": 0.08, "orbital_moments_μB": {"spins along b": {"Ti1": -0.009, "Co": 0.044}, "spins along c": {"Ti1": -0.009, "Co": 0.043}}}, "structure": {"cell": {"a": 2.976, "c": 15.913}, "sites": [["Ti", "2g", 0, 0, 0.0949], ["Ti", "2g", 0, 0, 0.366], ["Co", "1c", 0.5, 0.5, 0], ["In", "1d", 0.5, 0.5, 0.5], ["In", "2h", 0.5, 0.5, 0.2327]], "relaxed_in": "r²SCAN", "starting_structure": "a calculated one from the Alexandria database"}, "ground_state": {"method": "r²SCAN", "program": "dft", "energy_above_hull_meV_per_atom": 47, "magnetic_order": "ferrimagnetic"}, "notes_on_the_results": {"notes": ["Spin–orbit coupling is added to the collinear state by second variation. In r²SCAN the spin moments within atomic spheres are Ti1 0.43; Ti2 −0.05; Co 1.46 and −1.54 μB. The magnetic atoms are taken to be those of Co.", "The easiest direction comes out as b. Spins along c cost 0.0034 meV per magnetic atom more, and along a, the hardest, 0.0566. The barrier between the first two is K = 0.0039 MJ/m³, to within about 0.0120 from the k-points and their smearing. K is too near its error, so which direction is easier isn't settled. The order has less symmetry than the crystal, and these directions are for one of its domains.", "In meV per magnetic atom, the energy along c less that along b is made of +0.0193 from spin–orbit coupling in second variation and −0.0158 from the dipolar fields of every atom's moment (without a sample's shape). Half the change in each element's spin–orbit energy is Ti −0.0002, Co +0.0037, In +0.0162. That splits what two elements cause together equally between them, and would add up to the first part if second order were exact.", "The anisotropy field 2|K|/M would be 0.120 T and the hardness 0.85, but no field, magnetic hardness or energy product is given as a value, since K's sign isn't settled.", "The DFT code's own check of how the spins respond is poor here, so second variation may be far off a self-consistent result.", "The remaining notes are on the crystal's structure and ground state.", "Against the structure on which the magnetic orders were first compared, the lowest one's relaxation strains the crystal by up to 2.1%."]}, "run_times": {"this_property": ["r²SCAN single point with force-theorem magnetic anisotropy, 2 runs (16 atoms, 140 k-points, spin-polarised): 2.2 min and 8.1 min (1,120-point k-mesh for the non-self-consistent bands) on 16 vCPUs (Intel Xeon).", "pymatgen, Ewald sums of magnetic dipoles: 1 s on 4 vCPUs (Intel Xeon).", "Together these used 2.7 vCPU-hours."]}}